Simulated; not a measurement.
{"formula": "Ti6MnBi2", "space_group": "P-62m", "property": "altermagnetism and spin splitting", "method": {"name": "r²SCAN", "program": "dft", "known_error": "Its classing of a given order agreed with a second analysis for all 137 antiferromagnets in our tests, so it is as sure as the calculated order and structure."}, "notes": ["The values leave out spin–orbit coupling.", "The remaining notes are on the crystal's structure and ground state.", "A non-collinear magnetic order, of which none was calculated, may be lower.", "r²SCAN can give a metal moments that are too large, or that the real one lacks, and can choose the wrong order."], "caution": "The crystal's structure or ground state is in some doubt; see the notes after the results.", "values": {"is_altermagnet": false, "largest_spin_moment_within_a_sphere_μB": 2.41}, "structure": {"cell": {"a": 7.391, "c": 3.549}, "sites": [["Ti", "3f", 0.3753, 0, 0], ["Ti", "3g", 0.7661, 0, 0.5], ["Mn", "1a", 0, 0, 0], ["Bi", "2d", "1/3", "2/3", 0.5]], "relaxed_in": "r²SCAN", "starting_structure": "a calculated one from the Open Quantum Materials Database"}, "ground_state": {"method": "r²SCAN", "program": "dft", "energy_above_hull_meV_per_atom": 77, "magnetic_order": "antiferromagnetic"}, "notes_on_the_results": {"notes": ["In the calculated order, spins are parallel out to 7.10 Å, and opposed in 2/3 of the Mn–Mn pairs at 7.39 Å and in 2/3 at 8.20 Å. The real crystal's pattern can be another.", "It isn't an altermagnet, since a translation takes one spin's atoms to the other's, which makes the two spins' bands the same at every k-point. None of the orders that were searched is one.", "The remaining notes are on the crystal's structure and ground state.", "In its magnetic order, a distortion shifts atoms by up to 0.01 Å, which is averaged out in the structure that is given."]}}